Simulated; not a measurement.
{"step": "Al(CH3CH(CH2)CH3)Cl2* → Al(CH3CH(CH2)CH3)Cl* + Cl*", "abbreviations": {"CH3CH(CH2)CH3": "isobutyl, C4H9"}, "face": "η₂-CuAl(001)", "about": "Part of a network of reactions for the thermal atomic layer deposition of CuAl on itself. The slab was cut from the crystal at rev-vdW-DF2's lattice (a = 12.064, b = 4.085, c = 6.914 Å), and is 11.3 Å thick, with its lowest 70% of atoms held and Al and Cu outermost. That cell is monoclinic, with β = 124.9°. In rev-vdW-DF2 it had the lowest surface energy of 43 endings of 6 low-index faces that aren't polar, each in its smallest cell, at chemical potentials midway between those of the film's equilibria with its two neighbouring solids. In rev-vdW-DF2's tests of this slab with Cl, CO and an adatom, a finer k-mesh than the energies' moved an energy of adsorption by up to 0.02 eV (1.6%), a wider cell (where the site was the same) by 0.01 eV (1.1%), and more held layers by 0.05 eV (3.6%), where the percentages are of those energies' mean size. The film is taken to be this form of the crystal, though it may grow in another, or be amorphous.", "method": "Plane-wave PAW DFT in our DFT code. rev-vdW-DF2 made the structures and vibrations, from starts that learned potentials proposed, and r²SCAN+rVV10, optB88-vdW and RPBE are single points on those structures. optB88-vdW is close kin to rev-vdW-DF2, so their agreement shows little, and RPBE has no dispersion, so it binds large fragments too weakly. A star marks what is adsorbed. Each fragment is alone in its cell on a clean face, where a film that grows is crowded and rough. Energies are electronic, with no zero-point energy unless they say so. The slab is Al60Cu55, with its lowest 80 atoms held, in a cell of 1.23 nm² by 32.5 Å, with a dipole correction. Its k-mesh is 2×2 shifted for structures and 3×3 shifted for energies, which are extrapolated from a Gaussian smearing of 0.2 eV. Each energy had a search for lower electronic states. rev-vdW-DF2's also tested for a magnet, and the other methods have spin only where it found one. Wavenumbers are with the slab held still, so by the reduced mass the stretch of a bond to one of its atoms is too low, by up to about half where that atom is much the lighter. Reactants and products are each at their lowest found, and apart, from runs that aren't among those timed here. Free molecules and solids were relaxed in rev-vdW-DF2 too, in cells and meshes of their own, and each method has one cutoff for them and the slab. Atoms count as bonded within 1.22 times the sum of their covalent radii plus 0.1 Å, and hollows of different stacking aren't told apart.", "search": "The learned potential PET-MAD began 18 scans and 40 guesses with the bonds half made, and refined the lowest, which it also tried at 24 other places. Another learned potential climbed from 32 copies of the lowest tops. DFT tried 4 of the lowest paths, and a lower one may exist. Moves between sites and conformers are taken to be faster than the step. One calculator jumped between all these structures, which is the likely cause of any warning on its trajectory's energy.", "known_errors": ["Against 15 barriers of small molecules on Ru, Rh, Ir and NiAl, derived from measurements (three are those of functionals that match molecular beams, one of them RPBE), the mean absolute error was 0.41 eV (46% of the mean size) in rev-vdW-DF2, 0.50 (55%) in r²SCAN+rVV10, 0.35 (39%) in optB88-vdW and 0.16 (18%) in RPBE. On average rev-vdW-DF2 put the 7 from the gas 0.56 eV (77%) too low, the 5 splittings on the surface 0.29 eV (31%) too low and the 3 recombinations 0.28 eV (22%) too high. In rev-vdW-DF2, 29 differences between them of over 0.2 eV (0.87 on average) were 58% off, and 86% had the right sign. So rev-vdW-DF2 missed our pass mark (0.2 eV and 25%, with differences under 50% off and 85% right in sign). RPBE met it. Trends between faces are barely tested. No measured case had a halogen, a precursor or a large ligand, or was on Mo or a silicide.", "In all 26 whole reactions that were checked against tabulated enthalpies (of metal halides, carbonyls and RuO₄), all four methods put the way from the gaseous precursor to the film too far uphill, by a mean 1.6 to 1.9 eV a molecule (47% to 57% of the mean size). Their spread doesn't show this error, and how it's shared among the steps is unknown.", "A random 162 steps were searched again on PET-MAD alone, about three times as hard and from another seed. In rev-vdW-DF2 its top was over 0.1 eV lower (about 14% of a typical barrier) in 24, and that much higher in 11. Only 10 of the lower ones were converged saddles that lead to the products, and those were at most 0.5 eV lower.", "As a test of the program alone, VASP made r²SCAN+rVV10 single points on the same structures for 1099 steps of smaller fragments without spin. Its barriers differed from our DFT code's by a mean 0.004 eV (0.6% of their mean size), and by at most 0.03."], "outcome": "The top is a saddle that was converged on DFT's forces, with a negative curvature along its mode. DFT relaxations from its two sides gave the structures before and after it. Those could stop at 0.05 eV/Å, so either may be a shelf and no true minimum.", "top_above_the_reactants_eV": {"rev-vdW-DF2": 0.58, "r²SCAN+rVV10": 0.7, "optB88-vdW": 0.58, "RPBE": 0.65, "range": "0.12 eV, 19% of their mean size (0.12 eV without RPBE)"}, "top_above_the_free_molecule_eV": {"rev-vdW-DF2": -1.64, "r²SCAN+rVV10": -1.7, "optB88-vdW": -1.76, "RPBE": -0.47, "range": "1.29 eV, 93% of their mean size (0.12 eV without RPBE)", "signs": "agree"}, "reaction_energy_eV": {"rev-vdW-DF2": 0.25, "r²SCAN+rVV10": 0.42, "optB88-vdW": 0.21, "RPBE": 0.14, "range": "0.28 eV, 110% of their mean size (0.21 eV without RPBE)", "signs": "agree"}, "rates": {"about": "By transition-state theory, at kT/h over the highest in free energy of the top and the two sides, with no tunnelling, diffusion or count of equivalent paths. Where two fragments meet, a constant is per site, and is to be multiplied by both coverages. The adsorbate's atoms vibrate harmonically on a rigid slab, with imaginary modes and those under 50 cm⁻¹ raised to that, which understates the entropy of what is loosely bound.", "°C": [200, 300, 400], "forward": {"rev-vdW-DF2_zero_point_change_to_the_top_eV": -0.02, "rev-vdW-DF2_prefactor_over_the_top_at_300_°C_per_s": "8.6e+12", "log10_rate_constant_per_s": {"rev-vdW-DF2": [6.9, 8.0, 8.8], "r²SCAN+rVV10": [5.7, 7.0, 7.9], "optB88-vdW": [7.0, 8.0, 8.8], "RPBE": [6.2, 7.4, 8.2], "range": [1.3, 1.0, 0.9], "range_without_RPBE": [1.3, 1.0, 0.9]}}, "backward": {"rev-vdW-DF2_zero_point_change_to_the_top_eV": -0.01, "rev-vdW-DF2_prefactor_over_the_top_at_300_°C_per_s": "2.3e+12", "log10_rate_constant_per_s": {"rev-vdW-DF2": [8.9, 9.5, 10.0], "r²SCAN+rVV10": [9.5, 10.0, 10.4], "optB88-vdW": [8.5, 9.2, 9.7], "RPBE": [7.0, 7.9, 8.6], "range": [2.5, 2.1, 1.8], "range_without_RPBE": [1.0, 0.8, 0.7]}}, "from_the_gas": {"about": "Of an ideal gas that is trapped at every collision, and then either leaves or takes this step, on 15 sites a nm².", "collisions_per_site_and_s_at_10_Pa": [6500.0, 5900.0, 5400.0], "log10_chance_per_collision": {"rev-vdW-DF2": [0.0, 0.0, 0.0], "r²SCAN+rVV10": [0.0, 0.0, 0.0], "optB88-vdW": [0.0, 0.0, 0.0], "RPBE": [-0.7, -1.4, -1.8], "range": [0.7, 1.4, 1.8], "range_without_RPBE": [0.0, 0.0, 0.0]}}}, "in_rev-vdW-DF2": {"apart": {"Al(CH3CH(CH2)CH3)Cl2*": "Al to 2 Al and 1 Cu; Cl to 1 Al (×2)", "Al(CH3CH(CH2)CH3)Cl*": "Al to 2 Al and 1 Cu; Cl to 1 Al", "Cl*": "Cl to 1 Al"}, "along_the_path": {"before": {"eV_against_the_top_on_the_structures_mesh": -0.48, "parting_Al1–Cl16_Å": 2.36, "bonded": "Al to 2 Al and 1 Cu; Cl to 1 Al (×2)"}, "top": {"eV_against_the_top_on_the_structures_mesh": 0.0, "parting_Al1–Cl16_Å": 4.62, "bonded": "Al to 2 Al and 2 Cu; Cl to 1 Al (×2)"}, "after": {"eV_against_the_top_on_the_structures_mesh": -0.21, "parting_Al1–Cl16_Å": 5.31, "bonded": "Al to 3 Al and 2 Cu; Cl to 1 Al (×2)"}}, "at_the_top": {"bonds_to_the_slab_Å": {"Al1–Cu(s)": [2.39, 2.97], "Al1–Al(s)": [2.83, 2.9], "Cl15–Al(s)": [2.41], "Cl16–Al(s)": [2.18]}, "own_bonds_Å": {"Al1–C2": 1.99, "C2–C5": 1.54, "C5–C7": 1.53, "C5–C11": 1.53, "Al1–Cl15": 2.3}, "bader_charge_e": -0.69, "bader_charges_e": {"Al1": 1.75, "C2": -0.68, "C5": 0.08, "C7": 0.02, "C11": 0.02, "Cl15": -0.89, "Cl16": -0.84}, "work_function_eV": {"clean": 4.09, "with_it": 4.41}, "d_band_centre_of_the_bonded_atoms_when_clean_eV": -3.68, "largest_move_of_a_slab_atom_Å": 0.33, "wavenumbers_cm-1": "27i 40 56 57 61 63 81 84 107 168 172 179 233 268 285 335 348 372 420 603 625 807 893 933 937 990 1046 1133 1157 1175 1291 1302 1346 1363 1381 1424 1435 1446 1448 2800 2896 2916 2923 2935 2976 2987 2990 2993", "structure_Å": "Al1 0.00 0.00 1.76; C2 -1.42 -0.25 3.12; H3 -0.94 -0.11 4.11; H4 -1.68 -1.32 3.07; C5 -2.67 0.62 3.02; H6 -3.00 0.65 1.95; C7 -2.39 2.06 3.45; H8 -3.28 2.70 3.31; H9 -2.12 2.10 4.52; H10 -1.56 2.51 2.88; C11 -3.84 0.03 3.82; H12 -4.75 0.65 3.72; H13 -4.08 -0.98 3.47; H14 -3.58 -0.03 4.89; Cl15 1.60 -1.56 2.31; Cl16 3.95 2.32 2.31; Cu(s) -0.20 -0.62 -1.14; Al(s) 2.05 -0.91 0.03; Al(s) -1.52 1.31 -0.34; Cu(s) 0.93 1.36 0.03; Al(s) 3.44 1.59 0.32"}}, "notes": ["No barrier was sought between the gas and its adsorbed state."], "run_times": ["a search for a fragment's poses with the learned potential PET-MAD (131 atoms): 1,134 s on 16 vCPUs (AMD EPYC).", "a search for a step's saddles with the learned potential PET-MAD (131 atoms): 1,925 s on 16 vCPUs (AMD EPYC).", "rev-vdW-DF2 search for a saddle and its ends in our DFT code, with the learned potential PET-MAD choosing the steps, 2 runs (131 atoms): 789 to 4,379 s each on 16 vCPUs (AMD EPYC, Intel Xeon).", "rev-vdW-DF2 relaxation of a slab in our DFT code (115 atoms): 109 s on 16 vCPUs (Intel Xeon).", "rev-vdW-DF2 single point on a slab in our DFT code, with a search for lower electronic states, 3 runs (115 to 131 atoms): 58 to 684 s each on 16 vCPUs (AMD EPYC, Intel Xeon).", "r²SCAN+rVV10 single point on a slab in our DFT code, with a search for lower electronic states, 2 runs (115 to 131 atoms): 227 to 304 s each on 16 vCPUs (AMD EPYC).", "optB88-vdW single point on a slab in our DFT code, with a search for lower electronic states, 2 runs (115 to 131 atoms): 67 to 213 s each on 16 vCPUs (AMD EPYC, Intel Xeon).", "RPBE single point on a slab in our DFT code, with a search for lower electronic states, 2 runs (115 to 131 atoms): 68 to 79 s each on 16 vCPUs (Intel Xeon).", "searches for saddles and their ends with a learned potential, and not DFT (131 atoms): 30 s on one shared H100.", "rev-vdW-DF2 force constants of an adsorbate by finite differences in our DFT code, 3 runs (131 atoms): 932 to 2,754 s each on 16 vCPUs (AMD EPYC, Intel Xeon)."]}